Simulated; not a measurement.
{"formula": "Ba2MgAg4Ge3", "space_group": "P-4m2", "property": "relaxed structure and formation energy", "method": {"name": "r²SCAN", "program": "dft", "known_error": "On alloys and other crystals with few anions or none in our tests, it missed measured formation enthalpies by 0.05 eV per atom and volumes by 1.5% on average. Its competing phases and elements may have used any of our builds. Put on one zero, their energies agreed within 0.13 meV per atom in nine of ten, but about one magnetic run in fifty ended in another state."}, "notes": ["A learned potential took the relaxation's first steps, and DFT finished it. No distortion of lower symmetry was looked for, except any that an order of spins or orbitals brings, so the crystal may be unstable against one.", "The hull is built from a list of measured and predicted phases of these elements, in the same method. Most of those were relaxed by a learned potential and then loosely by DFT, which in a few left the potential's cell as it was.", "In our tests the cohesive energies of 22 transition metals missed by 0.4 eV per atom on average, and a compound carries its elements' errors in proportion.", "The states at the Fermi level are averaged over about 0.1 eV.", "A label such as Ag1 counts that element's sites, in the structure's order.", "The formation energy is relative to bcc Ba, hcp Mg, fcc Ag and diamond Ge.", "Our list of phases has no other structure of this formula, so none was compared."], "structure": {"cell": {"a": 4.614, "c": 11.081}, "sites": [["Ba", "2g", 0, 0.5, 0.2613], ["Mg", "1a", 0, 0, 0], ["Ag", "1c", 0.5, 0.5, 0.5], ["Ag", "1d", 0, 0, 0.5], ["Ag", "2g", 0, 0.5, 0.867], ["Ge", "1b", 0.5, 0.5, 0], ["Ge", "2g", 0, 0.5, 0.6271]], "relaxed_in": "r²SCAN", "before_relaxation": {"source": "a calculated one from the Alexandria database", "space_group": "P-4m2", "cell": {"a": 4.663, "c": 11.152}, "sites": [["Ba", "2g", 0, 0.5, 0.2603], ["Mg", "1a", 0, 0, 0], ["Ag", "1c", 0.5, 0.5, 0.5], ["Ag", "1d", 0, 0, 0.5], ["Ag", "2g", 0, 0.5, 0.8673], ["Ge", "1b", 0.5, 0.5, 0], ["Ge", "2g", 0, 0.5, 0.6273]]}}, "values": {"formation_energy_eV_per_atom": -0.305, "energy_above_hull_meV_per_atom": 120, "cohesive_energy_eV_per_atom": 3.2, "band_gap_eV": 0.0, "states_at_fermi_level_per_eV_per_atom": 0.39, "unenhanced_sommerfeld_coefficient_mJ_per_K2_per_mol_of_atoms": 0.92, "density_g_per_cm3": 6.67, "volume_Å3_per_atom": 23.59, "magnetic_order": "none", "dimensions_of_bonding": 3, "is_polar": false, "nearest_neighbours_Å": {"Ag–Ge": 2.66, "Mg–Ag": 2.74, "Ba–Ge": 3.49}, "neighbours": {"Ba": "6 Ge (4 at 3.49 and 2 at 3.70 Å), 8 Ag (4 at 3.51 and 4 at 3.56 Å) and 2 Mg at 3.70 Å [1 more Ge at 4.05 Å]", "Mg": "4 Ag at 2.74 Å, 4 Ge at 3.26 Å and 4 Ba at 3.70 Å", "Ag1 and Ag2": "4 Ge at 2.70 Å, 4 Ag at 3.26 Å and 4 Ba at 3.51 Å", "Ag3": "3 Ge (1 at 2.66 and 2 at 2.74 Å), 2 Mg at 2.74 Å and 4 Ba at 3.56 Å", "Ge1": "4 Ag at 2.74 Å, 4 Mg at 3.26 Å and 4 Ba at 3.70 Å [distorted cuboctahedron]", "Ge2": "5 Ag (1 at 2.66 and 4 at 2.70 Å) and 4 Ba at 3.49 Å [1 more Ba at 4.05 Å]"}, "lowest_mixture_of_other_formulas": [{"formula": "Ba2AgGe3", "space_group": "Fddd", "share_of_atoms": 0.6, "formation_energy_eV_per_atom": -0.621, "structure_is_by_analogy": true}, {"formula": "MgAg3", "space_group": "Cmcm", "share_of_atoms": 0.4, "formation_energy_eV_per_atom": -0.13, "structure_is_by_analogy": true}], "energy_above_that_mixture_meV_per_atom": 120}, "notes_on_the_results": {"notes": ["No lower state came from starting with parallel or opposed spins."]}, "run_times": {"relaxation_and_ground_state": ["The learned potential PET-MAD, first guess at the structure, which DFT may not use (10 atoms): 13 s on 4 vCPUs (AMD EPYC).", "r²SCAN single point, 10 runs: from 8 s (10 atoms, 128 k-points, light settings) to 46 s (20 atoms, 64 k-points, spin-polarised, light settings) on 4 vCPUs, summing to 4.3 min.", "r²SCAN single point (20 atoms, 64 k-points, spin-polarised, light settings): 35 s on 16 vCPUs (Intel Xeon).", "r²SCAN relaxation (10 atoms, 192 k-points, 5 steps): 13 s on 16 vCPUs (Intel Xeon).", "r²SCAN single point with band energies (10 atoms, 196 k-points, bands at 111 k-points): 19 s on 16 vCPUs (Intel Xeon).", "Together these used 36 vCPU-minutes."]}}